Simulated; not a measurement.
{"formula": "Er2CdS4", "space_group": "Fd-3m", "property": "the band gap in LAK, TASK, mTASK or HLE17, semilocal stand-ins for a hybrid", "method": {"name": "a meta-GGA made for gaps, starting from the crystal as relaxed in r²SCAN", "program": "VASP 6.6.1", "settings": {"functional": "TASK"}, "run_in": "TASK", "in_general": "Each meta-GGA is self-consistent on the ground state's structure and magnetic order, without spin–orbit coupling. In our tests against measured gaps, mean errors for s–p semiconductors and wide-gap insulators were: TASK +0.1 and −0.5 eV, mTASK +0.4 and +0.5, LAK −0.2 and −2.4, HLE17 −0.3 and −1.7, and r²SCAN −0.6 and −2.5. All were low for oxides with empty d shells, and TASK averaged −0.7 in oxides and fluorides. VASP gives the levels, and our own scripts find the band edges. Any check in GPAW calls Libxc through a wrapper of our own for LAK and HLE17, and makes some of its PAW files afresh.", "caveats": ["Our PAW files hold the 4f electrons of Er in the core, as those of a trivalent ion, so its 4f moments and levels are left out unless a method treats that shell by name."]}, "structure": {"origin_choice": 2, "cell": {"a": 11.155}, "sites": [["Er", "16c", 0, 0, 0], ["Cd", "8b", 0.375, 0.375, 0.375], ["S", "32e", 0.2425, 0.2425, 0.2425]], "relaxed_in": "r²SCAN", "starting_structure": "a measured one from the Crystallography Open Database"}, "values": {"band_gap_in_TASK_in_eV": 2.36, "excess_of_the_least_direct_gap_over_the_band_gap_in_TASK_in_eV": 0}, "notes_on_the_results": {"notes": ["Band gap in TASK, by VASP, on the structure that r²SCAN gave: 2.36 eV, direct, at Γ.", "Band gap in r²SCAN itself, by our DFT code in the ground state: 1.58 eV, direct, at Γ."]}, "run_times": {"this_calculation": ["VASP, TASK ground state and band-edge search (14 atoms, 3×3×3 k-mesh): 3.3 min on 16 vCPUs (Intel Xeon)."]}}